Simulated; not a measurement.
{"formula": "K3USn2Te6", "space_group": "C2/m", "property": "effective masses", "method": {"name": "r²SCAN+rVV10 without spin–orbit coupling or phonons, as the bare bands' conductivity masses, averaged over each edge's carriers at 300 K", "program": "The DFT code and BoltzTraP2 26.3.1"}, "notes": ["A carrier's mass is the harmonic mean over directions.", "The distance to the next band is the least at one k-point, among the states within 0.1 eV of the edge.", "The moments are held in their order, which a real crystal may have lost at 300 K. Another order, even of nearly the same energy, can halve or double a heavy mass.", "Values are capped at 50 mₑ. A heavier mass is only rough, and the interpolation's noise can make it far too light.", "In reality an actinide's 5f bands are much changed by spin–orbit coupling and by correlation, which are left out, so the figures for any edge that is made of them are only a rough guide.", "The remaining notes are on the crystal's structure and ground state.", "A partly filled 5f shell has several states in r²SCAN, and a calculation can end in one that is up to 0.1 eV per atom above the lowest, with another gap and another ranking of the magnetic orders.", "The ground state's moments on uranium are the spins alone, without the orbital moments that spin–orbit coupling brings. The real moments on uranium, and their order, may be quite different, or they may vanish.", "r²SCAN+rVV10 can choose the wrong magnetic order, or give one to a crystal that really has none."], "caution": "Some of these results are doubtful; see the notes after them.", "values": {"electron_mass_mₑ": 4.2, "electron_masses_by_direction_mₑ": {"along b": 2.6, "along a": 3.3, "normal to the ab plane": 32}, "electron_density_of_states_mass_mₑ": 4.2, "effective_density_of_conduction_states_at_300_K_per_cm3": 2.2e+20, "distance_to_the_next_conduction_band_of_its_spin_eV": 0.01, "hole_mass_mₑ": 1.0, "hole_masses_by_direction_mₑ": {"along a": 0.65, "along b": 0.7, "normal to the ab plane": "over 50"}, "hole_density_of_states_mass_mₑ": 2.4, "effective_density_of_valence_states_at_300_K_per_cm3": 9.2e+19, "distance_to_the_next_valence_band_of_its_spin_eV": 0.08}, "structure": {"cell": {"a": 7.924, "b": 13.717, "c": 8.363, "beta": 108.39}, "sites": [["K", "2a", 0, 0, 0], ["K", "4g", 0, 0.3266, 0], ["U", "2d", 0, 0.5, 0.5], ["Sn", "4h", 0, 0.1653, 0.5], ["Te", "4i", 0.2523, 0, 0.7101], ["Te", "8j", 0.2282, 0.3405, 0.7077]], "relaxed_in": "r²SCAN+rVV10", "starting_structure": "a calculated one from the Alexandria database"}, "ground_state": {"method": "r²SCAN+rVV10", "program": "dft", "energy_above_hull_meV_per_atom": 9, "magnetic_order": "antiferromagnetic"}, "notes_on_the_results": {"notes": ["Holes: 0.65 mₑ along a, 0.70 along b and 300 normal to the ab plane, with a harmonic mean of 1.01. Their density-of-states mass, with all bands and valleys, is 2.37 mₑ. At the edge's own wavevector, the next band of its spin lies 0.17 eV lower. Among the states within 0.1 eV of the edge, that vertical distance falls to about 0.08 eV.", "HSE06 leaves no gap, so the real crystal may be a semimetal without these band edges.", "The magnetic cell is twice as large as the crystal's primitive cell. That folds the bands, so the next band can be the same one, brought from another wavevector.", "The remaining notes are on the crystal's structure and ground state.", "The ground state's band edges weren't searched for again with spin–orbit coupling, so its gap with that may be too wide.", "In r²SCAN+rVV10, a gap as narrow as this crystal's is often half the real one, or less."], "on_the_method": {"known_error": "We have no test on magnets or on bands as narrow as its electrons', whose masses depend strongly on the functional, and whose real carriers often hop as small polarons."}}, "run_times": {"this_property": ["r²SCAN+rVV10 single point with band energies, 6 runs (24 atoms, 48 k-points, spin-polarised): from 30 s (bands at 1 k-point) to 5.8 min (bands at 320 k-points) on 16 vCPUs, summing to 19 min.", "BoltzTraP2, band interpolation and Boltzmann transport (24 atoms, 12 bands, 432 irreducible k-points): 4 s on 4 vCPUs (AMD EPYC).", "Together these used 5.2 vCPU-hours."]}}